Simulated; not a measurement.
{"formula": "CsAuPSe2S", "space_group": "C2/m", "property": "Bader charges", "method": {"name": "r²SCAN+rVV10, with Bader's analysis of the density", "program": "our DFT code", "known_error": "In our tests on over 100 crystals, our DFT code's and VASP's mean charges of an element differed by 0.01 e in the median, and by about 0.3 e at most, in perchlorates, where our DFT code's match a calculation with all the electrons."}, "notes": ["A Bader charge is not an oxidation state: in a salt it's usually smaller, and in an alloy it also counts how the atoms share the space.", "Our own script averages the atoms' charges, and gives any maximum of the density on a bond between two like atoms of a non-metal or metalloid to those atoms.", "The values leave out spin–orbit coupling.", "The remaining notes are on the crystal's structure and ground state.", "The gap in r²SCAN+rVV10 is typically 20 to 30% too narrow, by our tests."], "structure": {"cell": {"a": 12.617, "b": 7.316, "c": 8.141, "beta": 112.42}, "sites": [["Cs", "4i", 0.2038, 0, 0.7573], ["Au", "4g", 0, 0.2457, 0], ["P", "4i", 0.4751, 0, 0.351], ["Se", "8j", 0.0668, 0.248, 0.3202], ["S", "4i", 0.3063, 0, 0.2296]], "relaxed_in": "r²SCAN+rVV10", "starting_structure": "a calculated one from the Open Quantum Materials Database"}, "values": {"mean_charges_e": {"Cs": 0.82, "Au": -0.04, "P": 0.86, "Se": -0.35, "S": -0.95}, "mean_basin_volumes_Å3": {"Cs": 35.9, "Au": 31.1, "P": 13.1, "Se": 30.1, "S": 33.5}}, "ground_state": {"method": "r²SCAN+rVV10", "program": "our DFT code", "energy_above_hull_meV_per_atom": 0, "magnetic_order": "none"}, "run_times": {"this_property": ["Our DFT code, r²SCAN+rVV10 single point with Bader charges (12 atoms, 5×5×5 k-mesh): 18 s on 16 vCPUs (Intel Xeon)."]}}